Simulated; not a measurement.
{"defect": "a dangling bond on Si, backed by three Si (a centre of the Pb family)", "passivant": "Cl", "place": "0.9 Å into the Si from interface 1, Si(001) under SiO₂", "stack": "SiO₂ on Si(001) (model 3)", "series": ["one dangling bond's passivants (at H106, a dangling bond on Si, backed by three Si (a centre of the Pb family)) in a stack of SiO₂ on Si(001) (model 3), by the passivant", "Cl, at the dangling bond that H106 leaves in a stack of SiO₂ on Si(001) (model 3), and in stacks of the same bonding, by the channel's share of Ge"], "model": "The clean cell has 208 atoms and is 10.9 × 10.9 Å in the plane. It repeats 18 Å of Si and 12 Å of amorphous SiO₂, with no vacuum. In the plane the Si has r²SCAN's lattice constant (a = 5.444 Å). The film is one small, fully bonded network of about 2.2 g/cm³, which stands in for the glass. The channel's atoms with one, two and three bonds to O number 2, 5 and 2 at interface 1, and 2, 5 and 0 at interface 2. The cell is one of 48 networks that were annealed by switching bonds under a model of springs, with six H atoms on chosen sorts of site. The learned potential PET-MAD relaxed the lowest, and r²SCAN chose among eight for a low energy, a clean gap, a small field in the channel and a usual density. The cell was aged until 47 anneals and pushes with PET-MAD proposed nothing that r²SCAN put 0.01 eV lower. r²SCAN then relaxed its atoms and its period. A real interface has many local structures, and this is only one. The disorder of so small a cell leaves a built-in field of about 0.5 V/nm in the film, in HSE06, which shifts its levels with depth.", "method": "Plane-wave PAW DFT in our DFT code, with waves that fade out about a cutoff of 510 eV and end at 561, the one k-point (¼, ¼, ¼) and 0.01 eV of Gaussian smearing. The meta-GGA r²SCAN and the screened hybrid HSE06 each relaxed all the atoms, at a fixed lattice. The learned potential PET-MAD, which knows no charge, relaxed 10 starts of the bare defect and 40 with the passivant, and proposed their forms. Rough neutral single points, and then the relaxed states' orbitals, suggested which charges could be stable with the Fermi level between about -1.6 and 2.7 eV on HSE06's scale below. No charge past ±4 was tried, nor past ±2 in a cell that differs from the clean one only by an O atom or an added H. r²SCAN relaxed the likeliest forms, and any that were built by rule, with the charge +1, 0 or −1 when bare and 0 with the passivant. In each charge that the passivated one held, it also relaxed any new form among the lowest two that another learned potential found from those forms and 32 or more distortions. For the passivated defect that search had two rounds, whose starts and forms are counted together, repeats included. The second had more and other distortions, and handed up to twice as many forms to r²SCAN. HSE06 relaxed the lowest of them, and further starts. Each charge's lowest state was then solved again with a free spin and a search for lower electronic states. A charge counts only if it stays at the defect, and its periodic images are removed by this study's own solution of Komsa and Pasquarello's model for layered dielectrics. The single points are only of the charges that HSE06 holds. So small a cell can't show a shallow level. A layer's band edges are calculated apart, in the same functional on a k-mesh, and lined up by the potential at its inner atoms. They are the bulk material's, and lack a thin layer's confinement, though a monolayer's are those of the lone sheet. A crystal's have r²SCAN's shift from spin–orbit coupling, which nothing else has, and a glass's lie in the tails of its bands. No energy has vibrations or temperature.", "known_errors": "Against 10 measured activation energies of H₂'s reaction with dangling bonds and of the H's loss, with zero-point terms, HSE06 was 0.35 eV off on average (16% of their size). That missed our marks, but beat predicting no change between like cases. The others' mean misses were: HISS 0.36 eV (17%), r²SCAN 0.39 eV (18%). At the Si and Ge of a channel, its barriers counted from H₂ in the gas were on average 0.33 eV too low (21%), and its energies to free an H atom 0.48 eV too high (18%). Some of the measured barriers count from H₂ dissolved in the oxide, which could move that first error by 0.1 eV (6%) either way. Those are all in Si, SiGe, SiC or SiO₂, and no other material's, passivant's or step's energy was checked. r²SCAN's anharmonic X–H stretches were on average 2.6% from 12 measured ones, some of them on free surfaces. That failed our check, as it did no better between like cases than predicting no change. Against 10 measured levels of dangling bonds at Si and SiC under SiO₂, HSE06 was 0.58 eV off on average (28% of the gap). That failed our check, as it did no better between like cases than predicting no change. On Si its +1/0 levels were on average 0.31 eV too low (28%), and its 0/−1 levels 0.13 eV too high (12%). On SiC those of a C adatom over a second-layer C, which may not be the measured centre, were 2.01 eV too high (62%). Against 46 measured levels of main-group defects in bulk crystals, placed in the middle of such stacks' channels, HSE06 gave a value for 43, and was 0.13 eV off on average (7% of the gap). That missed our marks, but beat predicting no change between like cases. Against 24 measured levels of transition metals placed likewise, HSE06 was 0.18 eV off on average (13% of the gap). That passed our check. Against 9 measured levels in insulators, which are less surely assigned, HSE06 gave a value for 7, and was 0.54 eV off on average (8% of the insulator's calculated gap), mostly too low. That missed our marks, but beat predicting no change between like cases. Against 36 measured valence offsets at insulators, HSE06 was 0.73 eV off on average (36% of their size), mostly too low. That missed our marks, but beat predicting no change between like cases. HSE06's isotropic hyperfine couplings were a median of 22% from 9 measured ones. That missed our marks, but beat predicting no change between like cases. This stack's HSE06 barrier for holes from Si into amorphous SiO₂, as a mean over its interfaces, is 0.69 eV (15%) under the median of 4 laboratories' measurements. This stack's HSE06 barrier for electrons from the valence edge of Si into amorphous SiO₂, as a mean over its interfaces, is 0.55 eV (13%) under the median of 2 laboratories' measurements. A 4×4 k-mesh moved r²SCAN's formation energies of seven defects by up to 0.03 eV (about 1%) in a stack on Si that is 12 Å wide, and a Si vacancy's by 0.18 eV (about 5%) in one of 11 Å. The search for forms had one round unless the method says two, and it can miss a lower one, above all in a glass. After one round, a harder search put some charge over 0.1 eV lower in r²SCAN in 18 of 70 random defects, by 0.55 eV on average (19% of those formation energies) and up to 1.3. After two, a third round did so in 8 of 50 others, by 0.47 eV on average (23% of those formation energies) and up to 1.0. A state with fewer than two unpaired electrons had our DFT code's light search for lower electronic states, and its standard one lowered none of 180 such states. In 139 defects, VASP's r²SCAN levels on the same structures differed by 0.02 eV on average (0.8% of the first layer's HSE06 gap). In 73 cases drawn at random, a wider search from another seed found a passivated form over 0.1 eV lower in r²SCAN for 21, by up to 3.44 eV (74% of its binding energy). In 69 cases, VASP's r²SCAN binding energy on the same structures differed by 0.03 eV on average (0.5%).", "notes": ["The stack was built round an H atom at this site, so a larger passivant may have less room than one that was there as the insulator grew.", "In each charge the search preferred forms in which the passivant stays as a cap on that atom. One with other bonds can be lower.", "Bare: At a level outside the gap of Si, one of the two charges would in time give its carrier to those bands. It stays at the defect here, since this thin cell's gap is wider or its own atoms hold it.", "With the passivant: No other charge was run, as no form had an orbital at the defect that could take one in that range. This cell can't show a shallow level."], "conventions": "Edges, levels and orbitals count from each functional's own valence edge of Si, where that layer comes nearest to the bare defect. A built-in field makes that edge vary with depth, which moves any energy that changes the charge. A binding energy is what it takes to remove the passivant, and a reaction energy is negative where passivation gives energy off. An energy at an edge or at mid-gap has the Fermi level there in Si, and each defect in its lowest held charge. Atoms keep their numbers in the clean stack, added ones follow those, and z runs across the layers. Each near atom is at its periodic image nearest the defect, so a bond may cross the cell's edge. An IAO charge is an atom's charge in our DFT code's intrinsic atomic orbitals.", "band_edges_eV": {"HSE06": {"Si": {"valence": 0.0, "conduction": 1.13}, "amorphous SiO₂": {"valence": -3.42, "conduction": 4.05}}, "HISS": {"Si": {"valence": 0.0, "conduction": 1.41}, "amorphous SiO₂": {"valence": -3.92, "conduction": 4.62}}, "TASK": {"Si": {"valence": 0.0, "conduction": 1.0}, "amorphous SiO₂": {"valence": -3.24, "conduction": 5.26}}, "r²SCAN": {"Si": {"valence": 0.0, "conduction": 0.76}, "amorphous SiO₂": {"valence": -2.85, "conduction": 3.52}}, "G₀W₀ from HSE06, in the bulk crystal, on HSE06's scale, with no like correction to the defect's levels": {"known_error": "G₀W₀'s edges aren't shown to be better than the hybrids'. It has no vertex terms or vibrations, its gap of Si is 1.41 eV, or 26% over the 1.12 measured at room temperature, and a start from r²SCAN made seven crystals' gaps 6 to 15% narrower.", "Si": {"valence": -0.55, "conduction": 0.86}}}, "binding_energy_eV": {"against a free Cl atom": {"with both in charge 0": {"HSE06": 3.82, "HISS": 3.86, "r²SCAN": 3.96}, "at the valence edge": {"HSE06": 3.82, "HISS": 3.79, "r²SCAN": 3.96}, "at mid-gap": {"HSE06": 3.82, "HISS": 3.86, "r²SCAN": 3.96}, "at the conduction edge": {"HSE06": 3.54, "HISS": 3.65, "r²SCAN": 3.8}}}, "reaction_energy_at_mid-gap_eV": {"exchanging atoms with Cl₂ molecules": {"HSE06": -2.51, "HISS": -2.65, "r²SCAN": -2.67}, "from HCl, giving off 1/2 H₂": {"HSE06": -1.53, "HISS": -1.63, "r²SCAN": -1.7}}, "effect on the gap of Si": {"bare, it has a deep level in the gap; with the passivant, it is neutral across the gap": ["HSE06", "HISS", "r²SCAN"]}, "lowest_held_charges_as_the_Fermi_level_rises_through_that_gap": {"bare": {"HSE06": ["0", "−1"], "HISS": ["+1", "0", "−1"], "TASK": ["0", "−1"], "r²SCAN": ["0", "−1"]}, "passivated": {"HSE06": ["0"], "HISS": ["0"], "r²SCAN": ["0"]}}, "charge_transition_levels_eV": {"bare": {"+1/0": {"HSE06": -0.01, "HISS": 0.08, "TASK": -0.31, "r²SCAN": -0.15}, "0/−1": {"HSE06": 0.85, "HISS": 1.19, "TASK": 0.57, "r²SCAN": 0.59}}, "passivated": "No deep level was found."}, "agreement_of_the_functionals": {"spread_of_the_binding_energy_at_mid-gap": "0.14 eV, or 4% of HSE06's binding energy", "all_give_the_reaction_with_the_elements_one_sign": true, "all_give_one_effect_on_the_gap": true}, "bare_at_mid-gap_in_HSE06": [{"charge": "0", "net_spin_moment_mu_B": 1, "atoms": [{"atom": "Si100", "bonds_angstrom": {"Si105": 2.3, "Si92": 2.311, "Si93": 2.343}, "bond_angles_degrees": [102.0, 113.5, 113.9], "iao_charge": -0.08, "iao_charge_in_the_clean_stack": 0.04}], "largest_move_of_a_host_atom_angstrom": {"within 5 Å": 0.04, "beyond": 0.02}, "hirshfeld_spins": {"Si100": 0.57}, "hyperfine_couplings_MHz": [{"atom": "Si100", "isotope": "Si-29", "isotropic": -283.9, "principal_values": [-422.6, -215.1, -214.2]}, {"atom": "Si103", "isotope": "Si-29", "isotropic": -29.8, "principal_values": [-42.0, -24.3, -23.2]}, {"atom": "Si84", "isotope": "Si-29", "isotropic": -27.3, "principal_values": [-38.1, -22.2, -21.5]}, {"atom": "Si105", "isotope": "Si-29", "isotropic": 20.3, "principal_values": [10.5, 24.2, 26.2]}], "localised_orbitals": [{"eV": 1.25, "spin": "down", "filling": 0.0, "share_on_the_near_atoms": 0.77, "largest_shares": {"Si100": 0.42}}], "included_correction_for_periodic_images_eV": 0.0}], "passivated_in_HSE06": [{"charge": "0", "net_spin_moment_mu_B": 0, "atoms": [{"atom": "Cl209", "bonds_angstrom": {"Si100": 2.072}, "iao_charge": -0.27}, {"atom": "Si100", "bonds_angstrom": {"Cl209": 2.072, "Si105": 2.297, "Si92": 2.319, "Si93": 2.365}, "bond_angles_degrees": [99.1, 103.0, 110.3, 112.6, 114.1, 116.9], "iao_charge": 0.25, "iao_charge_in_the_clean_stack": 0.04}], "new_bonds_angstrom": {"Si100–Cl209": 2.07}, "largest_move_of_a_host_atom_angstrom": {"within 5 Å": 0.13, "beyond": 0.08}, "included_correction_for_periodic_images_eV": 0.0, "near_atoms_angstrom": {"Si100": [0.61, -0.51, -0.67], "Cl209": [-0.61, 0.51, 0.67], "Si105": [1.99, -1.56, 0.84], "Si92": [-0.66, -1.87, -2.05], "Si93": [2.09, 0.88, -1.87], "O174": [2.54, -0.24, 1.68], "O107": [-2.48, 1.82, -1.48], "O200": [1.36, -2.56, 1.98], "O108": [-1.2, 3.54, -0.32], "O190": [-2.41, -2.83, 0.63], "O172": [1.2, 1.63, 3.21], "Si135": [2.18, 0.35, 3.16], "Si99": [-1.69, -3.47, -0.68], "Si82": [0.71, 2.28, -3.16], "Si97": [-2.71, 2.93, -0.33], "O197": [-3.26, 2.17, 0.99], "O192": [-2.8, 0.78, 3.16], "Si103": [3.51, -2.95, -0.3], "Si84": [0.81, -3.14, -3.36]}}], "higher_forms_with_the_passivant": {"charge 0": {"r²SCAN": [{"eV_higher": 0.82, "net_spin_moment_mu_B": 0, "new_bonds_angstrom": {"Si86–O107": 1.63, "Si89–Si97": 2.33, "Si100–Cl209": 2.1}, "broken_bonds_angstrom": {"Si86–Si89": 3.13, "Si97–O107": 3.17}}]}}, "run_times": ["r²SCAN relaxation in our DFT code, 7 runs (207 to 208 atoms): 37 to 147 s each on 16 vCPUs (AMD EPYC, AMD EPYC 9755, Intel Xeon 6975P-C).", "search of the defect's forms with the learned potential PET-MAD, 3 runs (207 to 208 atoms): 134 to 274 s each on 16 vCPUs (AMD EPYC).", "r²SCAN single point with a search for lower states in our DFT code, 5 runs (207 to 208 atoms): 67 to 292 s each on 16 vCPUs (AMD EPYC, AMD EPYC 9755).", "r²SCAN rough single points on the proposed forms in our DFT code, 2 runs (207 to 208 atoms): 13 to 39 s each on 16 vCPUs (AMD EPYC).", "HSE06 relaxation in our DFT code (208 atoms): 17 s on one H200.", "HSE06 single point with a search for lower states in our DFT code, 4 runs (207 to 208 atoms): 24 to 36 s each on one H200.", "HSE06 relaxation in our DFT code, 4 runs (207 to 208 atoms): 138 to 348 s each on 16 vCPUs (AMD EPYC, Intel Xeon).", "HISS single point with a search for lower states in our DFT code, 4 runs (207 to 208 atoms): 42 to 53 s each on one H200.", "TASK single point with a search for lower states in our DFT code, 4 runs (207 to 208 atoms): 72 to 153 s each on 16 vCPUs (AMD EPYC).", "relaxations with a learned potential, and not DFT, 2 runs (208 atoms): 2 to 7 s each on one shared H100.", "HSE06 single point with a search for lower states in our DFT code (208 atoms): 877 s on 16 vCPUs (AMD EPYC).", "HISS single point with a search for lower states in our DFT code (208 atoms): 1,305 s on 16 vCPUs (Intel Xeon 6975P-C)."]}